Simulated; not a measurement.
{"formula": "Zr2GaC", "space_group": "R-3m", "property": "Bader charges", "method": {"name": "r²SCAN, with Bader's analysis of the density", "program": "our DFT code", "known_error": "In our tests on over 100 crystals, our DFT code's and VASP's mean charges of an element differed by 0.01 e in the median, and by about 0.3 e at most, in perchlorates, where our DFT code's match a calculation with all the electrons."}, "notes": ["A Bader charge is not an oxidation state: in a salt it's usually smaller, and in an alloy it also counts how the atoms share the space.", "Our own script averages the atoms' charges, and gives any maximum of the density on a bond between two like atoms of a non-metal or metalloid to those atoms.", "Electrons between the atoms, as in an electride, count as an atom's unless the density has a maximum there."], "caution": "The crystal's structure or ground state is in some doubt; see the notes after the results.", "structure": {"cell": {"a": 3.332, "c": 21.037}, "sites": [["Zr", "6c", 0, 0, 0.2271], ["Ga", "3a", 0, 0, 0], ["C", "3b", 0, 0, 0.5]], "relaxed_in": "r²SCAN", "starting_structure": "a calculated one from the Alexandria database"}, "values": {"mean_charges_e": {"Zr": 1.66, "Ga": -1.14, "C": -2.18}, "mean_basin_volumes_Å3": {"Zr": 13.9, "Ga": 25.0, "C": 14.6}}, "ground_state": {"method": "r²SCAN", "program": "our DFT code", "energy_above_hull_meV_per_atom": 49, "magnetic_order": "none"}, "notes_on_the_results": {"notes": ["The remaining notes are on the crystal's structure and ground state.", "Another structure of this formula, one built by analogy in space group P6_3/mmc, lies 11 meV per atom below the crystal."]}, "run_times": {"this_property": ["Our DFT code, r²SCAN single point with Bader charges (4 atoms, 3,200 k-points): 21 s on 4 vCPUs (Intel Xeon)."]}}